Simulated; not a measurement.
{"formula": "Sr4NF5", "space_group": "Immm", "property": "refractive index and optical absorption", "method": {"name": "r²SCAN by independent particles, moved to HSE06's gap, without excitons, local fields, phonons or spin–orbit coupling", "program": "dft", "known_error": "In our tests on 54 crystals with direct gaps over 1.2 eV, it missed the refractive index measured below the gap by 3% on average, while Abbe numbers were about a quarter too high, and absorption near the edge was often only half the measured."}, "notes": ["The onsets share the error of HSE06's gap. In our tests on 150 semiconductors to which it gave 1 to 4 eV, HSE06 missed the measured gap by 0.3 eV on average, and was up to about 1 eV too narrow in ionic ones.", "The remaining notes are on the crystal's structure and ground state.", "The gap of a halide in r²SCAN is typically 25 to 35% too narrow, by our tests."], "values": {"refractive_index_at_long_wavelengths": 1.7, "electronic_permittivity": 2.88, "refractive_index_at_589_nm": 1.75, "refractive_index_at_589_nm_by_polarisation": {"along a": 1.77, "along b": 1.73, "along c": 1.76}, "birefringence_at_long_wavelengths": 0.022, "birefringence_at_589_nm": 0.038, "abbe_number": 15, "onset_of_direct_absorption_at_1_per_μm_eV": 2.93, "onset_above_band_gap_eV": 0.2, "onset_of_direct_absorption_at_10_per_μm_eV": 4.27, "direct_absorption_at_589_nm_per_μm": 0, "efficiency_of_an_ideal_solar_cell_0.5_μm_thick_by_direct_absorption_percent": 4.9}, "structure": {"cell": {"a": 3.83, "b": 6.911, "c": 13.819}, "sites": [["Sr", "4g", 0, 0.2524, 0], ["Sr", "4i", 0, 0, 0.3065], ["N", "2c", 0.5, 0.5, 0], ["F", "2b", 0, 0.5, 0.5], ["F", "8l", 0, 0.2699, 0.1772]], "relaxed_in": "r²SCAN", "starting_structure": "a calculated one from the Alexandria database"}, "ground_state": {"method": "r²SCAN", "program": "dft", "energy_above_hull_meV_per_atom": 54, "magnetic_order": "none"}, "notes_on_the_results": {"notes": ["Every transition is moved up by 0.79 eV, which makes the least direct gap 2.83 eV, as in HSE06. The band gap in HSE06 is 2.73 eV, and without phonons nothing is absorbed between the two.", "The transition across r²SCAN's least direct gap, at Γ, is weak: its Kane energy 2|p|²/m is 0.52 eV, as a mean over polarisations (1.6 along a, 0.00 along b and 0.00 along c). No transition at that point up to 3.0 eV higher has a mean Kane energy of 1 eV.", "Some polarisation reaches 1 per μm at 2.84 eV, and at 3.28 eV all of them do, a spread of 0.43 eV. By axis, it is first reached at 2.84 eV along a, 3.22 eV along b and 3.28 eV along c.", "Up to 10 eV, the mean ε₂, smoothed, has peaks of 2.3 at 4.6 eV, 1.6 at 6.4 eV, 2.1 at 9.1 eV and 2.0 at 9.8 eV.", "Sunlight (AM1.5G) offers 3.7 mA/cm² above the band gap of 2.73 eV, of which a film 500 nm thick on a mirror, with no reflection at its front, absorbs 2.2 by direct transitions. With only the radiative loss of a perfect absorber with that gap, a film's efficiency would be 4.9%."]}, "run_times": {"this_property": ["HSE06 single point with band energies (10 atoms, 48 k-points, bands at 2 k-points): 14 s on 16 vCPUs (AMD EPYC).", "r²SCAN single point with independent-particle optics, 2 runs (10 atoms, 80 k-points): 11 s (1 k-point for the optics, 37 empty bands) and 99 s (57 empty bands) on 4 vCPUs (AMD EPYC).", "Together these used 11 vCPU-minutes."]}}